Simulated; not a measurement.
{"formula": "C13H12ClNO2", "space_group": "P-1", "property": "Bader charges", "method": {"name": "r²SCAN+rVV10, with Bader's analysis of the density", "program": "our DFT code", "known_error": "In our tests on over 100 crystals, our DFT code's and VASP's mean charges of an element differed by 0.01 e in the median, and by about 0.3 e at most, in perchlorates, where our DFT code's match a calculation with all the electrons."}, "notes": ["Sites are numbered by element in the order of the structure's list, and are given only where an element's atoms differ by 0.05 e or more.", "A Bader charge is not an oxidation state: in a salt it's usually smaller, and in an alloy it also counts how the atoms share the space.", "Our own script averages the atoms' charges, and gives any maximum of the density on a bond between two like atoms of a non-metal or metalloid to those atoms.", "The remaining notes are on the crystal's structure and ground state.", "In a crystal of molecules, the gap in r²SCAN+rVV10 was typically 35 to 45% narrower than by G₀W₀ in our tests."], "structure": {"cell": {"a": 5.925, "b": 7.167, "c": 13.072, "alpha": 96.8, "beta": 90.3, "gamma": 95.97}, "sites": [["C", "2i", 0.0217, 0.3499, 0.2151], ["C", "2i", 0.0828, 0.295, 0.0321], ["C", "2i", 0.0878, 0.8652, 0.1609], ["C", "2i", 0.1099, 0.4077, 0.3222], ["C", "2i", 0.1378, 0.2232, 0.8484], ["C", "2i", 0.1451, 0.791, 0.9793], ["C", "2i", 0.1612, 0.3672, 0.1322], ["C", "2i", 0.2038, 0.7324, 0.8067], ["C", "2i", 0.2202, 0.3007, 0.9444], ["C", "2i", 0.227, 0.8726, 0.0776], ["C", "2i", 0.2461, 0.8697, 0.4472], ["C", "2i", 0.2795, 0.2296, 0.7542], ["C", "2i", 0.2967, 0.6668, 0.4338], ["H", "2i", 0.0645, 0.8776, 0.4382], ["H", "2i", 0.15, 0.9307, 0.2362], ["H", "2i", 0.2282, 0.3363, 0.708], ["H", "2i", 0.2121, 0.5869, 0.4909], ["H", "2i", 0.2564, 0.0945, 0.7051], ["H", "2i", 0.2968, 0.9343, 0.5247], ["H", "2i", 0.3348, 0.4307, 0.1445], ["H", "2i", 0.3362, 0.9514, 0.3918], ["H", "2i", 0.3947, 0.3641, 0.9544], ["H", "2i", 0.3974, 0.9453, 0.0849], ["H", "2i", 0.4596, 0.2638, 0.7734], ["H", "2i", 0.4785, 0.6521, 0.4361], ["O", "2i", 0.0929, 0.3058, 0.39], ["O", "2i", 0.2109, 0.5844, 0.332], ["N", "2i", 0.2857, 0.7977, 0.8974], ["Cl", "2i", 0.3973, 0.7377, 0.7058]], "relaxed_in": "r²SCAN+rVV10", "starting_structure": "a measured one from the Crystallography Open Database"}, "values": {"mean_charges_e": {"C": 0.25, "H": 0.05, "O": -1.18, "N": -1.3, "Cl": -0.24}, "charges_of_unlike_sites_e": {"C1": 0.02, "C2": 0.01, "C3": -0.04, "C4": 1.68, "C5": 0.0, "C6": 0.5, "C7": 0.0, "C8": 0.79, "C9": -0.02, "C10": -0.04, "C11": 0.01, "C12": -0.02, "C13": 0.41, "H1": 0.04, "H2": 0.06, "H3": 0.03, "H4": 0.08, "H5": 0.03, "H6": 0.03, "H7": 0.09, "H8": 0.01, "H9": 0.04, "H10": 0.11, "H11": 0.03, "H12": 0.04, "O1": -1.22, "O2": -1.14}, "mean_basin_volumes_Å3": {"C": 9.1, "H": 6.5, "O": 15.9, "N": 15.3, "Cl": 27.9}}, "ground_state": {"method": "r²SCAN+rVV10", "program": "our DFT code", "energy_above_hull_meV_per_atom": 226, "magnetic_order": "none"}, "notes_on_the_results": {"notes": ["The remaining notes are on the crystal's structure and ground state.", "Its volume ends 6% smaller than in the measured structure from which it began. The calculation leaves out thermal and zero-point expansion."]}, "run_times": {"this_property": ["Our DFT code, r²SCAN+rVV10 single point with Bader charges (58 atoms, 80 k-points): 32 s on 16 vCPUs (AMD EPYC)."]}}